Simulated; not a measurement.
{"formula": "CsKBiO3", "space_group": "C2/c", "property": "optical response and colour of a metal", "method": {"name": "r²SCAN", "program": "dft", "known_error": "In our tests on 21 metals, its reflectance near 633 nm missed the measured one by 4 percentage points in the median, but by 19 to 28 in copper, TiN and AuAl₂, and in an earlier test by 38 in VN."}, "notes": ["The spectrum is that of independent particles, without local fields or spin–orbit coupling. The free electrons' damping isn't calculated, but taken as 0.1 eV. The transitions between bands are smeared by 0.1 eV, and their lifetimes, which would smooth peaks and dips, are left out.", "A reflectance is a flat surface's at normal incidence, and the colour is that of its mirror reflection in daylight. They and ε are means over polarisations. The film is free-standing and has that mean ε, and the sunlight is AM1.5G. The sphere is far smaller than the wavelength, and a value for a range is a mean over photon energy."], "caution": "Some of these results are doubtful; see the notes after them.", "structure": {"cell": {"a": 6.534, "b": 12.763, "c": 6.364, "beta": 97.48}, "sites": [["Cs", "4e", 0, 0.2536, 0.25], ["K", "4e", 0, 0.5805, 0.25], ["Bi", "4e", 0, 0.9442, 0.25], ["O", "4e", 0, 0.7827, 0.25], ["O", "8f", 0.2057, 0.0264, 0.4978]], "relaxed_in": "r²SCAN", "starting_structure": "a calculated one from the Alexandria database"}, "values": {"unscreened_plasma_energy_of_free_electrons_eV": null, "polarisation_of_plasmon_and_onset": "none, as they are those of the mean ε", "lowest_plasmon_eV": null, "interband_onset_eV": 0.92, "reflectance_percent": {"450 nm": 12, "550 nm": 12, "633 nm": 10, "650 nm": 9}, "permittivity_at_633_nm": {"ε1": 3.6, "ε2": 0.02}, "interband_ε2": {"0.5 eV": 0.6, "0.75 eV": 0.71, "1 eV": 1.2, "1.25 eV": 0.31, "1.5 eV": 0.05, "2 eV": 0.0, "3 eV": 1.2, "5 eV": 2.7}, "colour_CIELAB": {"L*": 40, "a*": -4, "b*": -3, "C*": 5}, "sunlight_absorbed_by_an_opaque_piece_percent": 85, "daylight_through_a_10_nm_film_percent": 95, "width_of_hyperbolic_range_eV": 0.82, "absorption_of_a_small_sphere_in_water_um2_per_um3": {"400 to 700 nm": 2.2, "700 to 1350 nm": 2.1}, "mean_interband_ε2_from_800_to_2500_nm": 0.6}, "ground_state": {"method": "r²SCAN", "program": "dft", "energy_above_hull_meV_per_atom": 69, "magnetic_order": "none"}, "notes_on_the_results": {"notes": ["In this method it is a semimetal, whose few free carriers depend on how the Fermi level is smeared. Their plasma energy comes out about 1.2 eV (2.0 along c, 0.2 along b and 0.2 perpendicular to the bc plane), which is too rough to count as a value, and the plasmon gets none either.", "Up to 8 eV, the mean ε₂ of the transitions between bands has 7 peaks, of which the lowest in energy and the most prominent are 1.2 at 1.0 eV, 1.7 at 3.2 eV, 4.4 at 5.3 eV and 3.1 at 6.0 eV. It first reaches 1 at 0.92 eV.", "At 633 nm, depending on the polarisation, the reflectance runs from 6 to 12%, a contrast of 6 points.", "Between 0.5 and 5 eV, a small sphere of it in water absorbs with its most prominent peak at 0.85 eV, where its cross-section for each volume is 45 μm² per μm³ and ε is −3.4 + 0.67i for the polarisation that absorbs most. The sphere's plasmon needs ε₁ near −3.5 and a small ε₂.", "From 0.3 eV, the lowest energy that is looked at, to 1.12 eV the crystal is hyperbolic: ε₁ is negative for one polarisation and positive for another, and in both larger in size than ε₂. The loss matters least at 0.67 eV, where ε is −7.8 + 1.4i along c and 3.7 + 0.06i perpendicular to the bc plane. Its upper end is set by the negative ε₁, and just beyond it ε is −0.28 + 0.28i along c.", "The remaining notes are on the crystal's structure and ground state.", "The ground state's bands, in r²SCAN, touch or overlap only slightly, and that functional can close a real gap."]}, "run_times": {"this_property": ["r²SCAN single point with independent-particle optics (12 atoms, 240 k-points, 127 bands, k·p interpolation between the k-points): 49 s on 16 vCPUs (Intel Xeon)."]}}